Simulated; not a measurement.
{"formula": "DyRhGe2", "space_group": "Immm", "property": "plasma frequency and Fermi velocity", "method": {"name": "r²SCAN", "program": "Our DFT code and BoltzTraP2 26.3.1", "known_error": "In our tests on 28 metals, its plasma frequencies missed the measured ones by 13% in the median and were mostly too high, most of all in the magnets Fe and FeSn, at 1.7 and 2.6 times the measured."}, "notes": ["BoltzTraP2 interpolated the bands from 920 irreducible k-points. The sums over the Fermi surface are at 300 K, without spin–orbit coupling. The plasma frequency is Drude's, unscreened. All electrons are taken to have one mean free path λ, which isn't calculated. Correlations that make electrons heavier are left out.", "The remaining notes are on the crystal's structure and ground state.", "Dy is calculated as trivalent, with its 4f electrons held in the core, so their moment and levels are left out. Its PAW file is pslibrary's, regenerated with an added f projector that was set by agreement with VASP."], "caution": "The crystal's structure or ground state is in some doubt; see the notes after the results.", "values": {"plasma_frequency_eV": 3.25, "rms_fermi_velocity_1e5_m_per_s": 5.58, "resistivity_times_mean_free_path_1e-16_ohm_m2": 26.9, "lowest_plasma_frequency_eV": 1.91, "highest_plasma_frequency_eV": 4.84, "resistivity_times_mean_free_path_along_best_axis_1e-16_ohm_m2": 12.6, "resistivity_times_mean_free_path_along_worst_axis_1e-16_ohm_m2": 69.3}, "structure": {"cell": {"a": 4.263, "b": 8.846, "c": 15.866}, "sites": [["Dy", "4g", 0, 0.2357, 0], ["Dy", "4i", 0, 0, 0.2061], ["Rh", "8l", 0, 0.2481, 0.3536], ["Ge", "4i", 0, 0, 0.4214], ["Ge", "4j", 0.5, 0, 0.0774], ["Ge", "8l", 0, 0.3464, 0.1982]], "relaxed_in": "r²SCAN", "starting_structure": "a calculated one from the Open Quantum Materials Database"}, "ground_state": {"method": "r²SCAN", "program": "our DFT code", "energy_above_hull_meV_per_atom": 0, "magnetic_order_without_4f_moments": "none"}, "notes_on_the_results": {"notes": ["The plasma frequency is 4.84 eV along a, 2.13 along c and 1.91 along b, with a root mean square of 3.25. On their own k-mesh, these sums have 0.24 states per eV and atom at the Fermi level.", "The resistivity times λ is 12.6 × 10⁻¹⁶ Ω m² along a, 56.1 along c and 69.3 along b, with a harmonic mean of 26.9.", "The remaining notes are on the crystal's structure and ground state.", "Learned potentials relaxed some other structures of this formula and put them higher, and DFT didn't calculate them, so one may still be lower."]}, "run_times": {"this_property": ["Our DFT code, r²SCAN single point with band energies, 7 runs (16 atoms, 160 k-points): from 16 s (bands at 60 k-points) to 80 s (bands at 920 k-points) on 16 vCPUs (AMD EPYC), summing to 5.1 min.", "BoltzTraP2, band interpolation and Boltzmann transport, 4 runs (16 atoms, 7 bands): from 3 s (60 irreducible k-points) to 7 s (920 irreducible k-points) on 4 vCPUs (AMD EPYC), summing to 17 s.", "Together these used 82 vCPU-minutes."]}}